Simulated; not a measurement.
{"formula": "EuGe2", "space_group": "Cmmm", "property": "surface energy and work function", "of": {"face": "(1 1 0)", "termination": "Ge, with Eu at 1.26 Å beneath it as cut"}, "method": {"name": "r²SCAN on a slab", "program": "dft", "known_error": "In our r²SCAN tests on four faces of Fe and Ni, work functions were 0.25 to 1.0 eV too low, and Fe's mean surface energy matched measurement; other magnets' are untested."}, "notes": ["The slab was started in the crystal's magnetic order, and no other was tried at the face.", "The surface stress is rough: in our test on one face of a metal, it went from 0.8 to 1.9 N/m with the mesh and the thickness.", "The moments are sizes, for each element's outermost atoms, however deep those lie. Each is within a sphere whose radius is about 0.4 of its atom's shortest bond, so a change in that bond at the face changes the value by that alone.", "The slab is bare and stoichiometric. A learned potential (PET-OMat) chose its cut and starting positions, from which r²SCAN relaxed it. A reconstruction may have been missed, and no other thickness was tried.", "The remaining notes are on the crystal's structure and ground state.", "r²SCAN puts Eu's filled 4f levels too high, which narrows the gap of a compound of divalent Eu or closes it, and its volume can be 5% too small.", "r²SCAN can choose the wrong magnetic order in a metal."], "values": {"surface_energy_J_per_m2": 0.76, "work_function_eV": 4.41, "tensile_surface_stress_averaged_over_directions_N_per_m": 0.1, "outer_atoms_move_out_from_slab_middle_A": {"Ge": -0.22}, "moment_within_spheres_of_topmost_atoms_μB": {"Eu": 6.78}, "their_moment_within_spheres_in_the_crystal_μB": {"Eu": 6.79}}, "structure": {"cell": {"a": 4.565, "b": 7.216, "c": 4.297}, "sites": [["Eu", "2a", 0, 0, 0], ["Ge", "4j", 0, 0.3275, 0.5]], "relaxed_in": "r²SCAN", "starting_structure": "a calculated one from the Materials Project", "slab": {"atoms": 18, "thickness_A": 11.6, "surface_cell": {"a": 4.3, "b": 8.54, "gamma": 90.0}}}, "ground_state": {"method": "r²SCAN", "program": "dft", "energy_above_hull_meV_per_atom": 54, "magnetic_order": "antiferromagnetic"}, "notes_on_the_results": {"notes": ["The cut breaks 21.8 Eu–Ge (3.37 Å) and 10.9 Ge–Ge (2.49 to 2.54 Å) bonds per nm², for the two new faces together.", "Another cut of this face gives 0.74 J/m².", "The remaining notes are on the crystal's structure and ground state.", "The crystal's relaxation began in space group P-3m1 with 3 atoms in the primitive cell, and didn't keep that symmetry.", "The crystal lies 54 meV per atom above another structure of this formula, one from the Materials Project in space group P-3m1."]}, "run_times": {"this_property": ["The learned potential PET-OMat, first guess at the structure, which DFT may not use (6 atoms): 14 s on 4 vCPUs (AMD EPYC).", "The learned potential PET-OMat, screening and relaxations of candidate slabs, 3 runs (at most 96 atoms): from 25 s (1 face) to 2.3 min (13 faces) on 16 vCPUs (AMD EPYC), summing to 3.6 min.", "r²SCAN relaxation in a fixed cell, 5 runs (spin-polarised, cell with vacuum): from 32 s (18 atoms, 45 k-points, 5 steps) to 4.4 min (18 atoms, 45 k-points, 6 steps) on 16 vCPUs, summing to 10 min.", "r²SCAN single point, 9 runs (spin-polarised): from 12 s (6 atoms, 1,536 k-points) to 3.3 min (36 atoms, 48 k-points, cell with vacuum) on 16 vCPUs, summing to 8.8 min.", "Together these used 6.0 vCPU-hours.", "These runs were for 5 cuts of its faces together."]}}